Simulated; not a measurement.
{"formula": "LuNbO4", "space_group": "I4_1/a", "property": "point defect", "of": {"defect": "Mn on Nb's site"}, "method": {"name": "HSE06 supercell at one k-point, with the atoms held where r²SCAN left them after a search in PBEsol, and corrected for its size", "program": "VASP 6.6.1, with our DFT code for the band gap and the permittivities, and pydefect 0.10.1 for the correction", "known_error": "Twelve levels of V to Ni in five semiconductors, none an oxide or halide, lay 0.2 eV too near the valence band on average and up to 0.75."}, "notes": ["Charges from +2 to −4 were calculated, in a supercell of 60 atoms whose images lie 9.8 Å apart. There, at one mean-value k-point, away from Γ, VASP relaxed 37 defect structures with PBEsol, and then, with r²SCAN, the best at each charge that the defect held. A relaxation stops, often at its first step in the second functional, once it is predicted to gain under 4 meV more in the first or 8 meV in the second, and that gain is counted. One that runs out of steps may have up to 50 meV left. The size correction (after Kumagai and Oba) uses a static permittivity of 15 to 23 by axis.", "Only the nearest neighbours are listed, so longer bonds may be left out.", "In such a compound of Nb, HSE06's gap may be too wide as well as too narrow, and the levels' depths err with it.", "The remaining notes are on the crystal's structure and ground state.", "In a wide-gap oxide of Ti, V, Nb, Ta, Mo or W, the gap in r²SCAN is typically 0 to 15% below the measured edge of absorption, by our tests."], "caution": "Some of these results are doubtful; see the notes after them.", "structure": {"origin_choice": 2, "cell": {"a": 5.134, "c": 10.816}, "sites": [["Lu", "4a", 0, 0.25, 0.125], ["Nb", "4b", 0, 0.25, 0.625], ["O", "16f", 0.1828, 0.0024, 0.2845]], "relaxed_in": "r²SCAN", "starting_structure": "a guess, made by putting other elements into another crystal's structure, and relaxing or resizing it with learned potentials"}, "values": {"host_band_gap_eV": 5.35, "stable_charges": [2, 1, 0, -1, -2, -3], "transition_levels": [{"charges": "+2/+1", "above_valence_band_eV": 0.07, "below_conduction_band_eV": 5.28}, {"charges": "+1/0", "above_valence_band_eV": 0.74, "below_conduction_band_eV": 4.62}, {"charges": "0/-1", "above_valence_band_eV": 2.26, "below_conduction_band_eV": 3.09}, {"charges": "-1/-2", "above_valence_band_eV": 2.62, "below_conduction_band_eV": 2.73}, {"charges": "-2/-3", "above_valence_band_eV": 2.99, "below_conduction_band_eV": 2.36}]}, "ground_state": {"method": "r²SCAN", "program": "our DFT code", "energy_above_hull_meV_per_atom": 0, "magnetic_order": "none"}, "notes_on_the_results": {"notes": ["VASP then ran HSE06 on six of the defect's structures and on the perfect cell, with the atoms held. Those are the states that were stable in r²SCAN or might become so, with any other spin that lay lowest in PBEsol but that neither of the two could hold, and the hybrid hasn't tested any other charge. The valence-band top is the perfect cell's highest level, moved by r²SCAN's step from its k-point to the true top, and the gap of 5.4 eV is HSE06's by our DFT code.", "As the Fermi level rises through the gap, the defect's charge goes from +2 to +1, then 0, then −1, then −2, then −3. (+2/+1) lies 0.07 eV above the valence-band top and 5.28 eV below the conduction-band bottom. (+1/0) lies 0.74 eV above the valence-band top and 4.62 eV below the conduction-band bottom. (0/−1) lies 2.26 eV above the valence-band top and 3.09 eV below the conduction-band bottom. (−1/−2) lies 2.62 eV above the valence-band top and 2.73 eV below the conduction-band bottom. (−2/−3) lies 2.99 eV above the valence-band top and 2.36 eV below the conduction-band bottom.", "Counting from the valence-band top, the study from r²SCAN's energies, in the same gap, has (+2/+1) at 0.74 eV; (+1/0) at 1.26 eV; (0/−1) at 2.72 eV; (−1/−2) at 3.15 eV; (−2/−3) at 3.36 eV.", "At a charge of +2, it has 4 O at 1.63 Å, where Nb had 4 O at 1.88 Å. At a charge of +1, with one unpaired electron and 87% of the atoms' spin on one Mn, it has 4 O at 1.67 Å, where Nb had 4 O at 1.88 Å. At a charge of 0, with two unpaired electrons and 97% of the atoms' spin on one Mn, it has 4 O at 1.73 Å, where Nb had 4 O at 1.88 Å. At a charge of −1, with three unpaired electrons and 94% of the atoms' spin on one Mn, it has 4 O at 1.80 to 1.85 Å, where Nb had 4 O at 1.88 Å. At a charge of −2, with four unpaired electrons and 96% of the atoms' spin on one Mn, it has 4 O at 1.92 Å, where Nb had 4 O at 1.88 Å.", "At a charge of +2, HSE06 leaves a force of 1.0 eV/Å, net of any in the perfect cell, on an atom, so that state might gain up to some tenths of an eV by relaxing.", "Where Mn has a partly filled d or f shell, its levels are less sure, since its structures and spins come from semilocal functionals, and a hybrid too can misplace such a shell. That near the valence-band top, and at so high a charge, (+2/+1) may not lie in the gap at all, given the error of the correction for the cell's size.", "Another form of this crystal is 2 meV per atom lower, so this one may be unstable to a distortion that this supercell can't hold."]}, "run_times": {"this_property": ["Our DFT code, r²SCAN single point (12 atoms, 75 k-points): 7 s on 4 vCPUs (AMD EPYC).", "Our DFT code, HSE06 single point with band energies (12 atoms, 32 k-points, bands at 2 k-points): 26 s on 16 vCPUs (AMD EPYC).", "Our DFT code, r²SCAN single point with band energies (12 atoms, 128 k-points, bands at 4 k-points): 8 s on 4 vCPUs (AMD EPYC).", "Our DFT code, r²SCAN DFPT Γ-point phonons, permittivity and Born charges with their ground state (12 atoms, 75 k-points, further k-points of its own for the field's response): 24 s on 16 vCPUs (AMD EPYC).", "pydefect, finite-size charge corrections, 43 runs: 2 to 4 s each on 4 vCPUs, summing to 1.7 min.", "Its runs, timed or not, include those on the perfect crystal, and the semilocal search for the defect's structures."]}}